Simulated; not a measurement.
{"formula": "Ni2As2O7", "space_group": "C2/m", "property": "band gap", "method": {"name": "HSE06, without phonons or spin–orbit coupling", "program": "dft", "known_error": "In our tests on 44 magnetic insulators of 3d metals, HSE06 missed the measured gap, mostly an edge of absorption, by 0.7 eV on average, and was usually too wide."}, "notes": ["Whether the gap is direct is judged in the zone of the magnetic cell, which is twice as large as the crystal's primitive cell and folds its bands.", "Excitations within a partly filled d shell can absorb light far below this gap.", "The remaining notes are on the crystal's structure and ground state.", "A real form can lie above another if it is made at high pressure or temperature. DFT can also misrank two forms, as r²SCAN puts rutile above anatase, and hcp Co above bcc.", "r²SCAN+U can choose the wrong magnetic order, or give one to a crystal that really has none."], "structure": {"cell": {"a": 6.466, "b": 8.507, "c": 4.751, "beta": 101.93}, "sites": [["Ni", "4g", 0, 0.3124, 0], ["As", "4i", 0.238, 0, 0.4014], ["O", "2c", 0, 0, 0.5], ["O", "4i", 0.402, 0, 0.7286], ["O", "8j", 0.2385, 0.1668, 0.213]], "relaxed_in": "r²SCAN+U (U = 2.4 eV on Ni)", "starting_structure": "a calculated one from the Materials Project"}, "values": {"band_gap_eV": 4.65, "gap_type": "indirect", "least_direct_gap_eV": 4.82, "sizes_of_the_largest_moments_within_atomic_spheres_μB": {"Ni": 1.74}}, "ground_state": {"method": "r²SCAN+U", "program": "dft", "energy_above_hull_meV_per_atom": 34, "band_gap_eV": 3.52, "magnetic_order": "antiferromagnetic"}, "notes_on_the_results": {"notes": ["The remaining notes are on the crystal's structure and ground state.", "Another structure of this formula, a measured one (COD 2104873) in space group P1, lies 9 meV per atom below the crystal."]}, "run_times": {"this_property": ["HSE06 single point with band energies (22 atoms, 30 k-points, bands at 3 k-points, spin-polarised): 2.2 min on 16 vCPUs (AMD EPYC)."]}}